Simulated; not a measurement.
{"formula": "NiTiO3", "space_group": "R-3", "property": "altermagnetism and spin splitting", "method": {"name": "r²SCAN+U (U = 2.4 eV on Ni and 1.4 eV on Ti)", "program": "dft", "known_error": "Its classing of a given order agreed with a second analysis for all 137 antiferromagnets in our tests, so it is as sure as the calculated order and structure."}, "notes": ["The remaining notes are on the crystal's structure and ground state.", "In our tests on oxides of divalent Mn or Ni, the gap in r²SCAN with a U was mostly too narrow, by up to 1.8 eV.", "r²SCAN+U can choose the wrong magnetic order, or give one to a crystal that really has none."], "structure": {"cell": {"a": 5.042, "c": 13.797}, "sites": [["Ni", "6c", 0, 0, 0.1496], ["Ti", "6c", 0, 0, 0.356], ["O", "18f", 0.0157, 0.7015, 0.2533]], "relaxed_in": "r²SCAN+U (U = 2.4 eV on Ni and 1.4 eV on Ti)", "starting_structure": "a measured one from the Crystallography Open Database"}, "values": {"is_altermagnet": false, "largest_spin_moment_within_a_sphere_μB": 1.69}, "measured": ["Measured: ordered moment 2.25 μB (powder, for Ni, neutron diffraction).", "Measured: ordered moment 2.25 μB (ilmenite, for Ni).", "Measured: ordered moment 2.25 μB (for Ni)."], "ground_state": {"method": "r²SCAN+U", "program": "dft", "energy_above_hull_meV_per_atom": 0, "magnetic_order": "antiferromagnetic"}, "notes_on_the_results": {"notes": ["In the calculated order, spins are parallel out to 2.95 Å, and opposed in all of the Ni–Ni pairs at 4.13 Å and in none at 5.04 Å. The real crystal's pattern can be another.", "It isn't an altermagnet, since a translation takes one spin's atoms to the other's, which makes the two spins' bands the same at every k-point. None of the orders that were searched is one."]}}